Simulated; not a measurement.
{"formula": "La5RhAg2", "space_group": "Pnma", "property": "electric field gradients and quadrupole couplings", "method": {"name": "r²SCAN", "program": "dft", "known_error": "In our tests on 74 crystals, 83 quadrupole couplings of various elements lay typically 10% from the measured ones, and within 25% four times in five, though small ones can be far off."}, "notes": ["The gradients are for atoms at rest. Vzz is the tensor's principal value of largest size. A coupling is the size of eQVzz/h, for the isotope's tabulated quadrupole moment Q (Stone, IAEA, INDC(NDS)-0833, 2021). A site's number counts its element's sites in the structure's order."], "caution": "Some of these results are doubtful; see the notes after them.", "structure": {"cell": {"a": 12.402, "b": 8.483, "c": 9.081}, "sites": [["La", "4c", 0.0167, 0.25, 0.057], ["La", "4c", 0.2132, 0.25, 0.3433], ["La", "4c", 0.295, 0.25, 0.8952], ["La", "8d", 0.0708, 0.0413, 0.68], ["Rh", "4c", 0.4884, 0.25, 0.0624], ["Ag", "8d", 0.1698, 0.5464, 0.091]], "relaxed_in": "r²SCAN", "starting_structure": "a guess, made by putting other elements into another crystal's structure, and relaxing or resizing it with learned potentials"}, "values": {"sites": {"La1": {"Vzz_1e21_V_per_m2": 7.07, "asymmetry": 0.65, "Vzz_axis": "at 64° to its shortest bond (to Ag)", "isotope": "139La", "quadrupole_coupling_size_MHz": 35.2, "highest_NQR_line_MHz": 7.21}, "La2": {"Vzz_1e21_V_per_m2": -3.88, "asymmetry": 0.74, "Vzz_axis": "along b", "isotope": "139La", "quadrupole_coupling_size_MHz": 19.3, "highest_NQR_line_MHz": 3.9}, "La3": {"Vzz_1e21_V_per_m2": 11.1, "asymmetry": 0.5, "Vzz_axis": "at 18° to its shortest bond (to Rh)", "isotope": "139La", "quadrupole_coupling_size_MHz": 55.5, "highest_NQR_line_MHz": 11.6}, "La4": {"Vzz_1e21_V_per_m2": 7.01, "asymmetry": 0.41, "Vzz_axis": "at 19° to its shortest bond (to Rh)", "isotope": "139La", "quadrupole_coupling_size_MHz": 34.9, "highest_NQR_line_MHz": 7.35}, "Rh": {"Vzz_1e21_V_per_m2": -11.0, "asymmetry": 0.49}, "Ag": {"Vzz_1e21_V_per_m2": 3.79, "asymmetry": 0.8}}}, "ground_state": {"method": "r²SCAN", "program": "dft", "energy_above_hull_meV_per_atom": 0, "magnetic_order": "none"}, "notes_on_the_results": {"notes": ["At Rh and Ag, a coarser mesh of k-points may change the gradient by up to a quarter, or by 0.04 × 10²¹ V/m² where it is small."]}, "run_times": {"this_property": ["r²SCAN single point with electric field gradients, 2 runs (32 atoms): 50 s (72 k-points) and 88 s (120 k-points) on 16 vCPUs (Intel Xeon)."]}}